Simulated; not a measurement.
{"formula": "LiMgBr3", "space_group": "C2/m", "property": "refractive index and optical absorption", "method": {"name": "r²SCAN+rVV10 by independent particles, moved to HSE06's gap, without excitons, local fields, phonons or spin–orbit coupling", "program": "dft", "known_error": "In our tests on 54 crystals with direct gaps over 1.2 eV, it missed the refractive index measured below the gap by 3% on average, while Abbe numbers were about a quarter too high, and absorption near the edge was often only half the measured."}, "notes": ["The onsets rest on HSE06's gap, which is too narrow in such halides, and leave out excitons, which lower a real edge and so take back part of that error. In our tests on five, that gap lay from 1.5 eV under the measured edge of absorption to 0.3 above it.", "The remaining notes are on the crystal's structure and ground state.", "The gap of a halide in r²SCAN+rVV10 is typically 25 to 35% too narrow, by our tests."], "caution": "Some of these results are doubtful; see the notes after them.", "structure": {"cell": {"a": 6.655, "b": 11.585, "c": 6.669, "beta": 109.71}, "sites": [["Li", "4g", 0, 0.1657, 0], ["Mg", "4h", 0, 0.3347, 0.5], ["Br", "4i", 0.2609, 0, 0.2558], ["Br", "8j", 0.2475, 0.3236, 0.2546]], "relaxed_in": "r²SCAN+rVV10", "starting_structure": "a calculated one from the Alexandria database"}, "values": {"refractive_index_at_long_wavelengths": 1.84, "electronic_permittivity": 3.37, "refractive_index_at_589_nm": 1.87, "birefringence_at_long_wavelengths": 0.006, "birefringence_at_589_nm": 0.006, "abbe_number": 37, "onset_of_direct_absorption_at_1_per_μm_eV": 5.62, "onset_above_band_gap_eV": 0.05, "onset_of_direct_absorption_at_10_per_μm_eV": 6.44, "direct_absorption_at_589_nm_per_μm": 0, "efficiency_of_an_ideal_solar_cell_0.5_μm_thick_by_direct_absorption_percent": 0.0}, "ground_state": {"method": "r²SCAN+rVV10", "program": "dft", "energy_above_hull_meV_per_atom": 30, "magnetic_order": "none"}, "notes_on_the_results": {"notes": ["Every transition is moved up by 0.43 eV, which makes the least direct gap 5.57 eV, as in HSE06. That is also its band gap.", "The transition across r²SCAN+rVV10's least direct gap, at Γ, is allowed: its Kane energy 2|p|²/m is 6.52 eV, as a mean over polarisations. That is summed over the 2 transitions within about 0.03 eV of the lowest. Another strong transition lies only 0.10 eV higher, and isn't counted.", "Some polarisation reaches 1 per μm at 5.59 eV, and at 5.68 eV all of them do, a spread of 0.09 eV. The first polarisation lies at 34° from c and the last along b, 90° apart.", "Up to 13 eV, the mean ε₂, smoothed by 0.1 eV, has peaks of 5.8 at 7.9 eV and 7.5 at 9.4 eV.", "Spin–orbit coupling, which is left out, narrows the least direct gap by 0.17 eV, and may move the onsets by as much."]}, "run_times": {"this_property": ["HSE06 single point with band energies (10 atoms, 3×3×3 k-mesh, bands at 7 k-points): 6 s on 16 vCPUs (AMD EPYC).", "r²SCAN+rVV10 single point with independent-particle optics (10 atoms, 80 k-points, 79 bands, k·p interpolation between the k-points): 92 s on 4 vCPUs (Intel Xeon).", "r²SCAN+rVV10 single point with independent-particle optics (10 atoms, 80 k-points, 1 k-point for the optics, 26 empty bands): 47 s on 4 vCPUs (Intel Xeon).", "Together these used 11 vCPU-minutes."]}}